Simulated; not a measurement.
{"formula": "CoGa2F9", "space_group": "C2/m", "property": "altermagnetism and spin splitting", "method": {"name": "r²SCAN+U (U = 2.3 eV on Co)", "program": "dft", "known_error": "Its classing of a given order agreed with a second analysis for all 137 antiferromagnets in our tests, so it is as sure as the calculated order and structure."}, "notes": ["These values belong to the calculated collinear order, which may well not be the real one, and another order would have others.", "The remaining notes are on the crystal's structure and ground state.", "In our tests on five chlorides and bromides, the gap in r²SCAN with a U was up to 1.5 eV too narrow. We have tested no fluoride, whose gap may be several eV too narrow.", "r²SCAN+U can choose the wrong magnetic order, or give one to a crystal that really has none.", "With a U, an order of the d orbitals can distort a crystal far more than it really does."], "values": {"is_altermagnet": false, "largest_spin_moment_within_a_sphere_μB": 3.16}, "structure": {"cell": {"a": 9.239, "b": 5.349, "c": 6.539, "beta": 90.27}, "sites": [["Co", "2a", 0, 0, 0], ["Ga", "4i", 0.3324, 0, 0.3348], ["F", "2d", 0, 0.5, 0.5], ["F", "4f", 0.25, 0.25, 0.5], ["F", "4i", 0.1554, 0, 0.1797], ["F", "8j", 0.0939, 0.2539, 0.8373]], "relaxed_in": "r²SCAN+U (U = 2.3 eV on Co)", "starting_structure": "a calculated one, made by putting other elements into a structure from the Materials Project or the Crystallography Open Database and relaxing it with the learned potential PET-OMat"}, "ground_state": {"method": "r²SCAN+U", "program": "dft", "energy_above_hull_meV_per_atom": 37, "magnetic_order": "antiferromagnetic"}, "notes_on_the_results": {"notes": ["In the calculated order, spins are opposed in 2/3 of the Co–Co pairs at 5.34 Å and in none at 6.54 Å. The real crystal's pattern can be another.", "It isn't an altermagnet, since a translation takes one spin's atoms to the other's, which makes the two spins' bands the same at every k-point. None of the orders that were searched is one.", "The remaining notes are on the crystal's structure and ground state.", "The crystal's relaxation began in space group P-3m1 with 12 atoms in the primitive cell, and didn't keep that symmetry."]}}